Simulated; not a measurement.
{"series": "A metal's adatom takes a ligand from the terrace and desorbs (the metal and its face: Re on Re(0001); the element that it takes: F; the atoms of that element that it already has: 0; the atoms of that element on the cell's terrace: 1)", "what_changes": "its other ligands, which are O atoms", "about": "These values are gathered from the members' own records, and the series may have further members that aren't given here. A pair of members is compared in the methods that have both. The methods disagree on it if two put it in opposite orders, each by more than any stated margin, and it's otherwise too close to tell if one is within that margin. Signs are counted likewise. A percentage is null where the mean size is within the margin. Agreement between methods doesn't show that they're right.", "quantities": [{"quantity": "the barrier to the ligand's uptake, from the lowest earlier minimum, in eV", "methods_and_checks": ["Plane-wave PAW DFT on slabs in the DFT code, with no zero-point terms. A learned potential proposed the structures, r²SCAN+rVV10 converged them, and any other method is a single point on those. This sort of step hasn't been checked against measurements. In a related check of 14 measured bonds of H, O, Cl and I atoms to metals, r²SCAN+rVV10 overbound by a mean 12% (28% in the four with a halogen), where RPBE erred by 5%. RPBE has no dispersion term, so can put a state that dispersion binds, as it does a large adsorbed molecule, far too high. The methods' agreement is therefore also counted without it. Each member's path starts from just one arrangement. So a difference of several tenths of an eV, or as much as a barrier itself, may only reflect the side from which the ligand comes, or a missed path."], "members": [{"member": "0", "note": "Its own record lists a doubt. The barrier counts from before a move of 1.8 Å to the path's start, whose own saddle wasn't located.", "r²SCAN+rVV10": 0.44, "rev-vdW-DF2": 0.3, "RPBE": 0.2}, {"member": "3", "note": "Its own record lists a doubt. It counts from a form of the surface 0.28 eV below the prepared one. The barrier counts from before a move of 2.7 Å to the path's start, whose own saddle wasn't located. Its path ends 0.79 eV above the lowest adsorbed product found. ", "r²SCAN+rVV10": 1.34, "rev-vdW-DF2": 1.26, "RPBE": 1.51}], "agreement": {"margin": 0.03, "all methods but RPBE": {"on_each_member's_sign": {"agree": 2, "disagree": 0}, "on_each_pair's_order": {"agree": 1, "disagree": 0}}, "all methods": {"on_each_member's_sign": {"agree": 2, "disagree": 0}, "on_each_pair's_order": {"agree": 1, "disagree": 0}}, "rev-vdW-DF2 against r²SCAN+rVV10": {"on_each_member's_sign": {"agree": 2, "disagree": 0}, "on_each_pair's_order": {"agree": 1, "disagree": 0}, "mean_difference": -0.11, "mean_absolute_difference_as_percent_of_the_mean_size": 12.4, "mean_absolute_difference_in_changes_between_members_as_percent_of_their_mean_size": 6.7}, "RPBE against r²SCAN+rVV10": {"on_each_member's_sign": {"agree": 2, "disagree": 0}, "on_each_pair's_order": {"agree": 1, "disagree": 0}, "mean_difference": -0.035, "mean_absolute_difference_as_percent_of_the_mean_size": 23.0, "mean_absolute_difference_in_changes_between_members_as_percent_of_their_mean_size": 45.6}}}, {"quantity": "the reaction energy of the ligand's uptake, to the lowest adsorbed product found, in eV", "methods_and_checks": ["Plane-wave PAW DFT on slabs in the DFT code, with no zero-point terms. A learned potential proposed the structures, r²SCAN+rVV10 converged them, and any other method is a single point on those. This sort of step hasn't been checked against measurements. In a related check of 14 measured bonds of H, O, Cl and I atoms to metals, r²SCAN+rVV10 overbound by a mean 12% (28% in the four with a halogen), where RPBE erred by 5%. RPBE has no dispersion term, so can put a state that dispersion binds, as it does a large adsorbed molecule, far too high. The methods' agreement is therefore also counted without it."], "members": [{"member": "0", "note": "Its own record lists a doubt.", "r²SCAN+rVV10": -0.98, "rev-vdW-DF2": -1.04, "RPBE": -1.33}, {"member": "3", "note": "Its own record lists a doubt. It counts from a form of the surface 0.28 eV below the prepared one.", "r²SCAN+rVV10": 0.53, "rev-vdW-DF2": 0.35, "RPBE": 0.17}], "agreement": {"margin": 0.03, "all methods but RPBE": {"on_each_member's_sign": {"agree": 2, "disagree": 0}, "on_each_pair's_order": {"agree": 1, "disagree": 0}}, "all methods": {"on_each_member's_sign": {"agree": 2, "disagree": 0}, "on_each_pair's_order": {"agree": 1, "disagree": 0}}, "rev-vdW-DF2 against r²SCAN+rVV10": {"on_each_member's_sign": {"agree": 2, "disagree": 0}, "on_each_pair's_order": {"agree": 1, "disagree": 0}, "mean_difference": -0.12, "mean_absolute_difference_as_percent_of_the_mean_size": 15.9, "mean_absolute_difference_in_changes_between_members_as_percent_of_their_mean_size": 7.9}, "RPBE against r²SCAN+rVV10": {"on_each_member's_sign": {"agree": 2, "disagree": 0}, "on_each_pair's_order": {"agree": 1, "disagree": 0}, "mean_difference": -0.355, "mean_absolute_difference_as_percent_of_the_mean_size": 47.0, "mean_absolute_difference_in_changes_between_members_as_percent_of_their_mean_size": 0.7}}}, {"quantity": "the desorption energy of the lowest adsorbed product found, in eV", "methods_and_checks": ["Plane-wave PAW DFT on slabs in the DFT code, with no zero-point terms. A learned potential proposed the structures, r²SCAN+rVV10 converged them, and any other method is a single point on those. This sort of step hasn't been checked against measurements. In a related check of 14 measured bonds of H, O, Cl and I atoms to metals, r²SCAN+rVV10 overbound by a mean 12% (28% in the four with a halogen), where RPBE erred by 5%. RPBE has no dispersion term, so can put a state that dispersion binds, as it does a large adsorbed molecule, far too high. The methods' agreement is therefore also counted without it."], "members": [{"member": "0", "note": "Its own record lists a doubt.", "r²SCAN+rVV10": 7.14, "rev-vdW-DF2": 7.38, "RPBE": 6.44}, {"member": "3", "note": "Its own record lists a doubt.", "r²SCAN+rVV10": 3.22, "rev-vdW-DF2": 2.7, "RPBE": 1.4}], "agreement": {"margin": 0.03, "all methods but RPBE": {"on_each_member's_sign": {"agree": 2, "disagree": 0}, "on_each_pair's_order": {"agree": 1, "disagree": 0}}, "all methods": {"on_each_member's_sign": {"agree": 2, "disagree": 0}, "on_each_pair's_order": {"agree": 1, "disagree": 0}}, "rev-vdW-DF2 against r²SCAN+rVV10": {"on_each_member's_sign": {"agree": 2, "disagree": 0}, "on_each_pair's_order": {"agree": 1, "disagree": 0}, "mean_difference": -0.14, "mean_absolute_difference_as_percent_of_the_mean_size": 7.3, "mean_absolute_difference_in_changes_between_members_as_percent_of_their_mean_size": 19.4}, "RPBE against r²SCAN+rVV10": {"on_each_member's_sign": {"agree": 2, "disagree": 0}, "on_each_pair's_order": {"agree": 1, "disagree": 0}, "mean_difference": -1.26, "mean_absolute_difference_as_percent_of_the_mean_size": 24.3, "mean_absolute_difference_in_changes_between_members_as_percent_of_their_mean_size": 28.6}}}, {"quantity": "the reaction energy, to the product in the gas, in eV", "methods_and_checks": ["Plane-wave PAW DFT on slabs in the DFT code, with no zero-point terms. A learned potential proposed the structures, r²SCAN+rVV10 converged them, and any other method is a single point on those. This sort of step hasn't been checked against measurements. In a related check of 14 measured bonds of H, O, Cl and I atoms to metals, r²SCAN+rVV10 overbound by a mean 12% (28% in the four with a halogen), where RPBE erred by 5%. RPBE has no dispersion term, so can put a state that dispersion binds, as it does a large adsorbed molecule, far too high. The methods' agreement is therefore also counted without it."], "members": [{"member": "0", "note": "Its own record lists a doubt.", "r²SCAN+rVV10": 6.16, "rev-vdW-DF2": 6.33, "RPBE": 5.11}, {"member": "3", "note": "Its own record lists a doubt. It counts from a form of the surface 0.28 eV below the prepared one.", "r²SCAN+rVV10": 3.76, "rev-vdW-DF2": 3.05, "RPBE": 1.57}], "agreement": {"margin": 0.03, "all methods but RPBE": {"on_each_member's_sign": {"agree": 2, "disagree": 0}, "on_each_pair's_order": {"agree": 1, "disagree": 0}}, "all methods": {"on_each_member's_sign": {"agree": 2, "disagree": 0}, "on_each_pair's_order": {"agree": 1, "disagree": 0}}, "rev-vdW-DF2 against r²SCAN+rVV10": {"on_each_member's_sign": {"agree": 2, "disagree": 0}, "on_each_pair's_order": {"agree": 1, "disagree": 0}, "mean_difference": -0.27, "mean_absolute_difference_as_percent_of_the_mean_size": 8.9, "mean_absolute_difference_in_changes_between_members_as_percent_of_their_mean_size": 36.7}, "RPBE against r²SCAN+rVV10": {"on_each_member's_sign": {"agree": 2, "disagree": 0}, "on_each_pair's_order": {"agree": 1, "disagree": 0}, "mean_difference": -1.62, "mean_absolute_difference_as_percent_of_the_mean_size": 32.7, "mean_absolute_difference_in_changes_between_members_as_percent_of_their_mean_size": 47.5}}}]}